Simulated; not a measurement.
{"formula": "SrGa2Si2O8", "space_group": "P2_1/c", "property": "elastic stiffness", "method": {"name": "r²SCAN, from the stresses under strains of about 1% with the atoms relaxed, at 0 K", "program": "dft", "known_error": "In our tests of r²SCAN on semiconductors and insulators without moments, the bulk modulus was typically 6% from the measured one (167 crystals), and the shear modulus 4%, mostly too high (57)."}, "notes": ["The constants are the independent ones, in Voigt's notation, with x along a and y in the plane of a and b.", "The first three moduli are a polycrystal's, as Hill's means of Reuss's and Voigt's bounds, and they give the sound speeds and the Debye temperature. The hydrostatic bulk modulus is a single crystal's, in the limit of zero pressure. The minimum conductivity is Cahill's estimate of what vibrations alone would carry in the same solid fully disordered, at high temperature, and isn't the crystal's.", "An elastically stable crystal can still have unstable vibrations.", "The remaining notes are on the crystal's structure and ground state.", "The gap in r²SCAN is typically 20 to 30% too narrow, by our tests."], "caution": "The crystal's structure or ground state is in some doubt; see the notes after the results.", "values": {"bulk_modulus_GPa": 76.6, "shear_modulus_GPa": 35.5, "young_modulus_GPa": 92.2, "poisson_ratio": 0.3, "elastically_stable": true, "elastic_constants_GPa": {"C11": 130, "C12": 52.4, "C13": 60.9, "C22": 139, "C23": 53.8, "C33": 94.6, "C44": 48.4, "C55": 30.3, "C66": 40.8, "C15": -5.5, "C25": -3.9, "C35": 1.7, "C46": -4.6}, "density_g_per_cm3": 3.79, "hydrostatic_bulk_modulus_GPa": 75.6, "bulk_modulus_bounds_GPa": [75.6, 77.5], "shear_modulus_bounds_GPa": [34.0, 37.0], "universal_anisotropy_index": 0.47, "bulk_over_shear_modulus": 2.16, "young_moduli_along_x_y_z_GPa": [86.5, 105, 58.1], "linear_compressibilities_along_x_y_z_per_TPa": [3.31, 3.46, 6.46], "longitudinal_sound_speed_km_per_s": 5.72, "transverse_sound_speed_km_per_s": 3.06, "mean_sound_speed_km_per_s": 3.42, "debye_temperature_K": 424, "minimum_lattice_thermal_conductivity_W_per_m_K": 1.1}, "structure": {"cell": {"a": 8.406, "b": 9.512, "c": 9.01, "beta": 90.72}, "sites": [["Sr", "4e", 0.2484, 0.0865, 0.1113], ["Ga", "4e", 0.0731, 0.6902, 0.0534], ["Ga", "4e", 0.4305, 0.0747, 0.7282], ["Si", "4e", 0.0595, 0.0817, 0.7435], ["Si", "4e", 0.4463, 0.7008, 0.062], ["O", "4e", 0.0115, 0.0689, 0.3098], ["O", "4e", 0.0593, 0.6285, 0.6232], ["O", "4e", 0.0635, 0.1932, 0.6074], ["O", "4e", 0.2365, 0.0741, 0.8197], ["O", "4e", 0.2747, 0.6441, 0.0067], ["O", "4e", 0.4261, 0.1965, 0.5727], ["O", "4e", 0.4382, 0.6363, 0.6193], ["O", "4e", 0.4842, 0.0985, 0.3058]], "relaxed_in": "r²SCAN", "starting_structure": "a calculated one from the Materials Project"}, "ground_state": {"method": "r²SCAN", "program": "dft", "energy_above_hull_meV_per_atom": 0, "magnetic_order": "none"}, "notes_on_the_results": {"notes": ["The remaining notes are on the crystal's structure and ground state.", "Learned potentials relaxed some other structures of this formula and put them higher, and DFT didn't calculate them, so one may still be lower."]}, "run_times": {"this_property": ["r²SCAN relaxation in a fixed cell for the elastic constants, 9 runs (52 atoms, 36 k-points): from 36 s (4 steps) to 79 s (5 steps) on 16 vCPUs (AMD EPYC), summing to 9.4 min."]}}